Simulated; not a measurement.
{"material": "Cr(110) on Ni₂Si(210) (Co₂Si structure)", "family": "metal films on silicides and a germanide", "design": {"metal": "Cr(110)", "substrate": "Ni2Si(210)"}, "interface": "Cr(110) on Ni₂Si(210) (Co₂Si structure)", "metal_structure": "bcc", "model": "A clean film on a clean face, at 0 K. It is strained to a common cell with at least six of its atoms to a layer, and never to a smaller one or a multiple of that, even where the two lattices match, so it usually meets the face at many different sites. The work of adhesion is the work to part them, or twice the metal's surface energy if that is less. The contact angle follows from it by the Young–Dupré equation.", "method": "r²SCAN+rVV10 with PAW at 450 eV, in our DFT code. The learned potential PET-MAD searched for the face's reconstruction and the film's placing, and DFT relaxed the lowest that it found, with the ceramic's lower half held and the film's outer layers rigid. There is no dipole correction. Each material's crystal and surface energy, and an insulator's band edges, were calculated once beforehand, and aren't among this design's timed runs.", "check_against_measurements": {"summary": "No measurement of wetting was found for these crystals, so the values are unchecked. On insulating oxides and halides, the same method's changes were 0.73 J/m² off, against 0.84 for predicting none.", "properties": {}}, "warnings": ["This method makes chromium far too magnetic, with 2.4 to 2.8 μB inside test films and a lattice constant of 2.945 Å in our DFT code, and 2.7 μB and 2.950 Å for the crystal in VASP, against a measured 0.62 μB and 2.884 Å (as quoted by Harris-Lee et al. 2021, arXiv:2103.02532). Held nonmagnetic, in cells of other strains, its surface energy was a quarter higher, and its work to part about 0.1 J/m² higher on three oxides and 1.0 higher on one nitride. So its values needn't be real chromium's.", "The pair was screened for reactions by a potential with no spin, which can miss this metal's."], "work_of_adhesion_J_per_m2": 4.32, "work_to_part_J_per_m2": 4.32, "work_to_part_before_sides_relax_J_per_m2": 4.52, "work_to_part_by_PET_MAD_J_per_m2": 4.36, "contact_angle_degrees": 68, "metal_surface_energy_J_per_m2": 3.13, "ceramic_surface_energy_mean_of_both_faces_J_per_m2": 2.19, "first_layer_above_highest_ceramic_atom_angstrom": 1.94, "first_layer_to_nearest_ceramic_atom": {"Cr–Si": {"least_angstrom": 2.43, "mean_angstrom": 2.7}, "Cr–Ni": {"least_angstrom": 2.42, "mean_angstrom": 2.56}}, "in_the_top_angstrom_of_a_cell_of_the_bare_face": "4 Si and 8 Ni", "area_angstrom2": 124.1, "film_principal_strains": [0.0646, -0.0497], "angle_as_laid_between_film_shortest_in_plane_bond_and_face_shortest_repeat_degrees": 57.7, "k_mesh": [3, 2, 1], "crystals": ["Ni₂Si is indexed in Pnma, with a = 4.908 Å, b = 3.693 Å, c = 6.997 Å, as DFT relaxed it. It started from the Crystallography Open Database's entry 2310985, which PET-MAD relaxed first."], "structure_relaxed_by_PET_MAD": {"cell_angstrom": [[-8.869, 0.0, 0.0], [0.0, -13.993, 0.0], [0.0, 0.0, 27.58]], "elements": ["Si", "Si", "Si", "Si", "Ni", "Ni", "Ni", "Ni", "Ni", "Ni", "Ni", "Ni", "Ni", "Ni", "Ni", "Ni", "Ni", "Ni", "Ni", "Ni", "Si", "Si", "Si", "Si", "Si", "Si", "Si", "Si", "Ni", "Ni", "Ni", "Ni", "Ni", "Ni", "Ni", "Ni", "Ni", "Ni", "Ni", "Ni", "Ni", "Ni", "Ni", "Ni", "Si", "Si", "Si", "Si", "Si", "Si", "Si", "Si", "Ni", "Ni", "Ni", "Ni", "Ni", "Ni", "Ni", "Ni", "Ni", "Ni", "Ni", "Ni", "Ni", "Ni", "Ni", "Ni", "Si", "Si", "Si", "Si", "Si", "Si", "Si", "Si", "Ni", "Ni", "Ni", "Ni", "Ni", "Ni", "Ni", "Ni", "Ni", "Ni", "Ni", "Ni", "Ni", "Ni", "Ni", "Ni", "Si", "Si", "Si", "Si", "Si", "Si", "Si", "Si", "Ni", "Ni", "Ni", "Ni", "Ni", "Ni", "Ni", "Ni", "Ni", "Ni", "Ni", "Ni", "Ni", "Ni", "Ni", "Ni", "Si", "Si", "Si", "Si", "Cr", "Cr", "Cr", "Cr", "Cr", "Cr", "Cr", "Cr", "Cr", "Cr", "Cr", "Cr", "Cr", "Cr", "Cr", "Cr", "Cr", "Cr", "Cr", "Cr", "Cr", "Cr", "Cr", "Cr", "Cr", "Cr", "Cr", "Cr", "Cr", "Cr", "Cr", "Cr", "Cr", "Cr", "Cr", "Cr", "Cr", "Cr", "Cr", "Cr", "Cr", "Cr", "Cr", "Cr", "Cr", "Cr", "Cr", "Cr", "Cr", "Cr", "Cr", "Cr", "Cr", "Cr", "Cr", "Cr", "Cr", "Cr", "Cr", "Cr", "Cr", "Cr", "Cr", "Cr", "Cr", "Cr", "Cr", "Cr", "Cr", "Cr", "Cr", "Cr", "Cr", "Cr", "Cr", "Cr", "Cr", "Cr", "Cr", "Cr"], "positions_angstrom": [[-1.596, -2.66, 5.5], [-1.596, -9.656, 5.5], [-6.028, -0.834, 5.505], [-6.028, -7.83, 5.505], [-3.772, -1.402, 5.677], [-3.772, -8.399, 5.677], [-8.207, -2.094, 5.678], [-8.207, -9.091, 5.678], [-5.788, -3.06, 5.796], [-5.788, -10.057, 5.796], [-1.353, -0.432, 5.795], [-1.353, -7.429, 5.795], [-3.391, -3.896, 6.119], [-3.391, -10.893, 6.119], [-7.825, -6.596, 6.119], [-7.825, -13.593, 6.119], [-5.504, -5.605, 6.186], [-5.504, -12.601, 6.186], [-1.068, -4.884, 6.185], [-1.068, -11.881, 6.185], [-3.207, -6.155, 6.126], [-3.207, -13.152, 6.126], [-7.64, -4.338, 6.125], [-7.64, -11.335, 6.125], [-4.586, -2.676, 7.607], [-4.586, -9.673, 7.607], [-0.152, -0.822, 7.606], [-0.152, -7.818, 7.606], [-2.364, -2.039, 7.647], [-2.364, -9.035, 7.647], [-6.799, -1.458, 7.648], [-6.799, -8.455, 7.648], [-0.03, -3.11, 7.784], [-0.03, -10.106, 7.784], [-4.464, -0.388, 7.783], [-4.464, -7.385, 7.783], [-6.468, -3.942, 8.124], [-6.468, -10.939, 8.124], [-2.033, -6.552, 8.124], [-2.033, -13.548, 8.124], [-8.604, -5.551, 8.273], [-8.604, -12.548, 8.273], [-4.169, -4.944, 8.274], [-4.169, -11.94, 8.274], [-6.369, -6.212, 8.234], [-6.369, -13.209, 8.234], [-1.935, -4.281, 8.233], [-1.935, -11.278, 8.233], [-7.666, -2.701, 9.642], [-7.666, -9.698, 9.642], [-3.232, -0.797, 9.642], [-3.232, -7.794, 9.642], [-5.446, -2.051, 9.647], [-5.446, -9.048, 9.647], [-1.012, -1.447, 9.647], [-1.012, -8.444, 9.647], [-3.131, -3.079, 9.795], [-3.131, -10.076, 9.795], [-7.565, -0.419, 9.795], [-7.565, -7.416, 9.795], [-0.677, -3.916, 10.141], [-0.703, -10.907, 10.173], [-5.112, -6.58, 10.141], [-5.137, -13.581, 10.172], [-2.797, -5.53, 10.281], [-2.847, -12.53, 10.286], [-7.231, -4.965, 10.281], [-7.282, -11.958, 10.285], [-0.59, -6.217, 10.283], [-0.628, -13.213, 10.305], [-5.023, -4.278, 10.284], [-5.062, -11.274, 10.307], [-6.327, -0.78, 11.76], [-6.273, -7.791, 11.742], [-1.838, -2.707, 11.74], [-1.895, -9.718, 11.761], [-4.087, -1.501, 11.712], [-4.059, -8.481, 11.651], [-8.494, -2.018, 11.655], [-8.524, -8.997, 11.712], [-6.144, -3.049, 11.873], [-6.246, -10.058, 11.905], [-1.81, -0.439, 11.902], [-1.712, -7.45, 11.872], [-3.724, -3.928, 12.175], [-3.873, -10.87, 12.272], [-8.161, -6.57, 12.172], [-8.305, -13.62, 12.267], [-1.417, -4.963, 12.26], [-1.608, -11.96, 12.298], [-5.853, -5.535, 12.26], [-6.041, -12.53, 12.295], [-3.636, -6.26, 12.28], [-3.834, -13.228, 12.259], [-8.07, -4.237, 12.283], [-8.27, -11.262, 12.259], [-0.664, -0.739, 14.018], [-0.429, -7.709, 13.906], [-4.86, -2.794, 13.91], [-5.103, -9.762, 14.027], [-7.151, -1.606, 13.789], [-7.143, -8.489, 13.84], [-2.703, -2.015, 13.835], [-2.73, -8.898, 13.79], [-0.288, -2.973, 13.892], [-0.503, -9.984, 13.942], [-4.93, -0.52, 13.939], [-4.733, -7.527, 13.877], [-6.749, -4.033, 14.16], [-7.089, -10.996, 14.181], [-2.317, -6.474, 14.157], [-2.652, -13.502, 14.182], [-4.438, -5.093, 14.223], [-4.783, -12.066, 14.299], [-0.004, -5.411, 14.223], [-0.348, -12.432, 14.299], [-2.189, -4.192, 14.299], [-2.578, -11.161, 14.277], [-6.626, -6.312, 14.299], [-7.009, -13.336, 14.272], [-8.132, -3.886, 16.154], [-12.543, -3.715, 16.163], [-8.11, -6.807, 16.159], [-12.567, -6.637, 16.151], [-8.04, -9.511, 16.076], [-12.505, -9.492, 16.106], [-7.877, -12.211, 16.292], [-12.313, -12.303, 16.293], [-8.075, -15.023, 16.101], [-12.474, -15.003, 16.076], [-10.304, -2.451, 16.101], [-5.924, -2.372, 16.082], [-10.262, -5.332, 16.272], [-5.826, -5.186, 16.273], [-10.36, -8.149, 16.077], [-5.865, -8.066, 16.098], [-10.116, -10.883, 16.245], [-5.736, -10.847, 16.266], [-10.168, -13.665, 16.264], [-5.685, -13.629, 16.243], [-10.286, -3.864, 18.046], [-5.849, -3.839, 18.059], [-10.284, -6.68, 18.057], [-5.852, -6.655, 18.045], [-10.249, -9.462, 18.053], [-5.818, -9.444, 18.055], [-10.186, -12.267, 18.111], [-5.752, -12.246, 18.111], [-10.252, -15.068, 18.055], [-5.816, -15.05, 18.053], [-8.068, -2.464, 18.019], [-12.495, -2.443, 18.058], [-8.055, -5.271, 18.05], [-12.488, -5.25, 18.05], [-8.061, -8.077, 18.057], [-12.501, -8.056, 18.018], [-7.986, -10.845, 18.093], [-12.423, -10.854, 18.085], [-7.988, -13.659, 18.084], [-12.421, -13.668, 18.092], [-8.034, -3.861, 19.997], [-12.468, -3.861, 19.997], [-8.034, -6.659, 19.997], [-12.468, -6.659, 19.997], [-8.034, -9.458, 19.997], [-12.468, -9.458, 19.997], [-8.034, -12.257, 19.997], [-12.468, -12.257, 19.997], [-8.034, -15.055, 19.997], [-12.468, -15.055, 19.997], [-10.251, -2.461, 19.997], [-5.817, -2.461, 19.997], [-10.251, -5.26, 19.997], [-5.817, -5.26, 19.997], [-10.251, -8.059, 19.997], [-5.817, -8.059, 19.997], [-10.251, -10.857, 19.997], [-5.817, -10.857, 19.997], [-10.251, -13.656, 19.997], [-5.817, -13.656, 19.997], [-10.251, -3.861, 22.08], [-5.817, -3.861, 22.08], [-10.251, -6.659, 22.08], [-5.817, -6.659, 22.08], [-10.251, -9.458, 22.08], [-5.817, -9.458, 22.08], [-10.251, -12.257, 22.08], [-5.817, -12.257, 22.08], [-10.251, -15.055, 22.08], [-5.817, -15.055, 22.08], [-8.034, -2.461, 22.08], [-12.468, -2.461, 22.08], [-8.034, -5.26, 22.08], [-12.468, -5.26, 22.08], [-8.034, -8.059, 22.08], [-12.468, -8.059, 22.08], [-8.034, -10.857, 22.08], [-12.468, -10.857, 22.08], [-8.034, -13.656, 22.08], [-12.468, -13.656, 22.08]]}, "structure_relaxed_by_DFT": {"cell_angstrom": [[-8.869, 0.0, 0.0], [0.0, -13.993, 0.0], [0.0, 0.0, 27.58]], "elements": ["Si", "Si", "Si", "Si", "Ni", "Ni", "Ni", "Ni", "Ni", "Ni", "Ni", "Ni", "Ni", "Ni", "Ni", "Ni", "Ni", "Ni", "Ni", "Ni", "Si", "Si", "Si", "Si", "Si", "Si", "Si", "Si", "Ni", "Ni", "Ni", "Ni", "Ni", "Ni", "Ni", "Ni", "Ni", "Ni", "Ni", "Ni", "Ni", "Ni", "Ni", "Ni", "Si", "Si", "Si", "Si", "Si", "Si", "Si", "Si", "Ni", "Ni", "Ni", "Ni", "Ni", "Ni", "Ni", "Ni", "Ni", "Ni", "Ni", "Ni", "Ni", "Ni", "Ni", "Ni", "Si", "Si", "Si", "Si", "Si", "Si", "Si", "Si", "Ni", "Ni", "Ni", "Ni", "Ni", "Ni", "Ni", "Ni", "Ni", "Ni", "Ni", "Ni", "Ni", "Ni", "Ni", "Ni", "Si", "Si", "Si", "Si", "Si", "Si", "Si", "Si", "Ni", "Ni", "Ni", "Ni", "Ni", "Ni", "Ni", "Ni", "Ni", "Ni", "Ni", "Ni", "Ni", "Ni", "Ni", "Ni", "Si", "Si", "Si", "Si", "Cr", "Cr", "Cr", "Cr", "Cr", "Cr", "Cr", "Cr", "Cr", "Cr", "Cr", "Cr", "Cr", "Cr", "Cr", "Cr", "Cr", "Cr", "Cr", "Cr", "Cr", "Cr", "Cr", "Cr", "Cr", "Cr", "Cr", "Cr", "Cr", "Cr", "Cr", "Cr", "Cr", "Cr", "Cr", "Cr", "Cr", "Cr", "Cr", "Cr", "Cr", "Cr", "Cr", "Cr", "Cr", "Cr", "Cr", "Cr", "Cr", "Cr", "Cr", "Cr", "Cr", "Cr", "Cr", "Cr", "Cr", "Cr", "Cr", "Cr", "Cr", "Cr", "Cr", "Cr", "Cr", "Cr", "Cr", "Cr", "Cr", "Cr", "Cr", "Cr", "Cr", "Cr", "Cr", "Cr", "Cr", "Cr", "Cr", "Cr"], "positions_angstrom": [[-1.596, -2.66, 5.5], [-1.596, -9.656, 5.5], [-6.028, -0.834, 5.505], [-6.028, -7.83, 5.505], [-3.772, -1.402, 5.677], [-3.772, -8.399, 5.677], [-8.207, -2.094, 5.678], [-8.207, -9.091, 5.678], [-5.788, -3.06, 5.796], [-5.788, -10.057, 5.796], [-1.353, -0.432, 5.795], [-1.353, -7.429, 5.795], [-3.391, -3.896, 6.119], [-3.391, -10.893, 6.119], [-7.825, -6.596, 6.119], [-7.825, -13.593, 6.119], [-5.504, -5.605, 6.186], [-5.504, -12.601, 6.186], [-1.068, -4.884, 6.185], [-1.068, -11.881, 6.185], [-3.207, -6.155, 6.126], [-3.207, -13.152, 6.126], [-7.64, -4.338, 6.125], [-7.64, -11.335, 6.125], [-4.586, -2.676, 7.607], [-4.586, -9.673, 7.607], [-0.152, -0.822, 7.606], [-0.152, -7.818, 7.606], [-2.364, -2.039, 7.647], [-2.364, -9.035, 7.647], [-6.799, -1.458, 7.648], [-6.799, -8.455, 7.648], [-0.03, -3.11, 7.784], [-0.03, -10.106, 7.784], [-4.464, -0.388, 7.783], [-4.464, -7.385, 7.783], [-6.468, -3.942, 8.124], [-6.468, -10.939, 8.124], [-2.033, -6.552, 8.124], [-2.033, -13.548, 8.124], [-8.604, -5.551, 8.273], [-8.604, -12.548, 8.273], [-4.169, -4.944, 8.274], [-4.169, -11.94, 8.274], [-6.369, -6.212, 8.234], [-6.369, -13.209, 8.234], [-1.935, -4.281, 8.233], [-1.935, -11.278, 8.233], [-7.666, -2.701, 9.642], [-7.666, -9.698, 9.642], [-3.232, -0.797, 9.642], [-3.232, -7.794, 9.642], [-5.446, -2.051, 9.647], [-5.446, -9.048, 9.647], [-1.012, -1.447, 9.647], [-1.012, -8.444, 9.647], [-3.131, -3.079, 9.795], [-3.131, -10.076, 9.795], [-7.565, -0.419, 9.795], [-7.565, -7.416, 9.795], [-0.673, -3.916, 10.128], [-0.694, -10.905, 10.159], [-5.107, -6.58, 10.128], [-5.127, -13.583, 10.159], [-2.786, -5.551, 10.271], [-2.826, -12.551, 10.273], [-7.22, -4.944, 10.271], [-7.261, -11.937, 10.272], [-0.567, -6.208, 10.295], [-0.599, -13.202, 10.313], [-5.001, -4.288, 10.296], [-5.033, -11.286, 10.314], [-6.328, -0.799, 11.724], [-6.281, -7.81, 11.702], [-1.846, -2.687, 11.7], [-1.895, -9.698, 11.725], [-4.084, -1.467, 11.697], [-4.055, -8.449, 11.647], [-8.489, -2.049, 11.65], [-8.52, -9.03, 11.698], [-6.147, -3.056, 11.856], [-6.227, -10.073, 11.879], [-1.791, -0.423, 11.878], [-1.714, -7.441, 11.854], [-3.711, -3.912, 12.164], [-3.835, -10.855, 12.235], [-8.146, -6.585, 12.162], [-8.268, -13.635, 12.233], [-1.4, -4.951, 12.234], [-1.558, -11.938, 12.272], [-5.836, -5.547, 12.234], [-5.992, -12.551, 12.272], [-3.615, -6.234, 12.302], [-3.785, -13.206, 12.274], [-8.049, -4.264, 12.304], [-8.22, -11.284, 12.274], [-0.629, -0.75, 13.97], [-0.427, -7.73, 13.842], [-4.858, -2.77, 13.846], [-5.066, -9.75, 13.975], [-7.142, -1.597, 13.774], [-7.129, -8.517, 13.776], [-2.69, -1.984, 13.773], [-2.716, -8.904, 13.775], [-0.296, -2.984, 13.866], [-0.483, -10.007, 13.927], [-4.913, -0.492, 13.926], [-4.739, -7.514, 13.856], [-6.723, -4.04, 14.161], [-7.038, -11.015, 14.17], [-2.291, -6.461, 14.16], [-2.602, -13.48, 14.169], [-4.443, -5.06, 14.222], [-4.736, -12.03, 14.27], [-0.009, -5.441, 14.221], [-0.303, -12.464, 14.27], [-2.21, -4.168, 14.236], [-2.54, -11.162, 14.236], [-6.649, -6.332, 14.234], [-6.972, -13.332, 14.234], [-8.123, -3.865, 16.189], [-12.511, -3.827, 16.24], [-8.078, -6.686, 16.238], [-12.558, -6.649, 16.187], [-8.017, -9.495, 16.103], [-12.482, -9.492, 16.146], [-7.914, -12.236, 16.324], [-12.349, -12.271, 16.323], [-8.048, -15.016, 16.144], [-12.451, -15.012, 16.1], [-10.297, -2.459, 16.124], [-5.877, -2.424, 16.131], [-10.298, -5.296, 16.306], [-5.863, -5.217, 16.306], [-10.312, -8.09, 16.128], [-5.861, -8.054, 16.12], [-10.162, -10.893, 16.303], [-5.734, -10.861, 16.298], [-10.167, -13.645, 16.297], [-5.729, -13.614, 16.301], [-10.279, -3.85, 18.288], [-5.849, -3.839, 18.286], [-10.284, -6.675, 18.285], [-5.845, -6.665, 18.287], [-10.234, -9.454, 18.275], [-5.803, -9.448, 18.281], [-10.197, -12.259, 18.336], [-5.763, -12.248, 18.336], [-10.237, -15.059, 18.281], [-5.8, -15.053, 18.275], [-8.053, -2.451, 18.252], [-12.478, -2.442, 18.268], [-8.067, -5.26, 18.291], [-12.501, -5.255, 18.291], [-8.044, -8.072, 18.267], [-12.487, -8.063, 18.252], [-7.991, -10.843, 18.309], [-12.422, -10.852, 18.313], [-7.988, -13.656, 18.312], [-12.426, -13.664, 18.308], [-8.028, -3.858, 20.366], [-12.463, -3.858, 20.366], [-8.028, -6.657, 20.366], [-12.463, -6.657, 20.366], [-8.028, -9.455, 20.366], [-12.463, -9.455, 20.366], [-8.028, -12.254, 20.366], [-12.463, -12.254, 20.366], [-8.028, -15.053, 20.366], [-12.463, -15.053, 20.366], [-10.246, -2.459, 20.366], [-5.811, -2.459, 20.366], [-10.246, -5.257, 20.366], [-5.811, -5.257, 20.366], [-10.246, -8.056, 20.366], [-5.811, -8.056, 20.366], [-10.246, -10.855, 20.366], [-5.811, -10.855, 20.366], [-10.246, -13.653, 20.366], [-5.811, -13.653, 20.366], [-10.246, -3.858, 22.448], [-5.811, -3.858, 22.448], [-10.246, -6.657, 22.448], [-5.811, -6.657, 22.448], [-10.246, -9.455, 22.448], [-5.811, -9.455, 22.448], [-10.246, -12.254, 22.448], [-5.811, -12.254, 22.448], [-10.246, -15.053, 22.448], [-5.811, -15.053, 22.448], [-8.028, -2.459, 22.448], [-12.463, -2.459, 22.448], [-8.028, -5.257, 22.448], [-12.463, -5.257, 22.448], [-8.028, -8.056, 22.448], [-12.463, -8.056, 22.448], [-8.028, -10.855, 22.448], [-12.463, -10.855, 22.448], [-8.028, -13.653, 22.448], [-12.463, -13.653, 22.448]]}, "run_times": ["search of a film's placings with PET-MAD (200 atoms): 122 s on 16 vCPUs (AMD EPYC).", "r²SCAN+rVV10 relaxation of a slab in our DFT code (200 atoms): 977 s on 60 vCPUs (AMD EPYC).", "r²SCAN+rVV10 relaxation of a slab in our DFT code, 5 runs (80 to 120 atoms): 46 to 413 s each on 16 vCPUs (AMD EPYC, Intel Xeon)."]}